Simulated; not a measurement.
{"formula": "Mg2Pb", "space_group": "Fm-3m", "property": "the elastic constants, and the bulk, shear and Young's moduli", "method": {"name": "small strains, starting from the crystal as relaxed in r²SCAN", "program": "our DFT code", "run_in": "r²SCAN", "as_run": ["Our DFT code strained the relaxed crystal, in r²SCAN."], "in_general": "The cell is strained slightly along each independent direction, its atoms are relaxed, and the elastic constants are read from the stresses, in the ground state's own method and magnetic order. The moduli are Hill's means for a dense polycrystal at 0 K. They say how a perfect crystal gives at first, and nothing of when it yields or breaks. Our DFT code, VASP or ABINIT gives the forces and stresses, and our own scripts fit the constants to them. Outside our DFT code they also relax the atoms, and they correct VASP's stress for its cutoff."}, "notes": ["Our DFT code strained the relaxed crystal, in r²SCAN."], "structure": {"cell": {"a": 6.828}, "sites": [["Mg", "8c", 0.25, 0.25, 0.25], ["Pb", "4a", 0, 0, 0]], "relaxed_in": "r²SCAN", "starting_structure": "a measured one from the Crystallography Open Database"}, "values": {"bulk_modulus_in_GPa": 42, "shear_modulus_in_GPa": 33, "Young's_modulus_in_GPa": 78}, "notes_on_the_results": {"notes": ["Elastic constants in GPa (atoms relaxed under strains of about 1%): C₁₁ = 80.0, C₁₂ = 23.3, C₄₄ = 36.4.", "A polycrystal, by Hill's mean: bulk modulus 42.2 GPa, shear modulus 33.0 GPa, Young's modulus 78.4 GPa, Poisson's ratio 0.19."]}, "run_times": {"this_calculation": ["Our DFT code, r²SCAN relaxation in a fixed cell for the elastic constants, 2 runs (3 atoms, 15×15×15 k-mesh): 13 s (3 steps) and 39 s (2 steps) on 16 vCPUs (Intel Xeon)."]}}